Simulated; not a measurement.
{"formula": "Tl2Cr2O7", "space_group": "P-1", "property": "barrier to an ion's migration", "of": {"ion": "Tl", "charge": 1, "mechanism": "vacancy", "path": "the easiest that leads in all three directions"}, "method": {"name": "r²SCAN in a supercell, on paths from nudged elastic bands in the learned potential PET-MAD", "program": "The DFT code, with UPET 0.3.1 and ASE 3.30 for the paths", "known_error": ""}, "notes": ["The barrier is the least energy, above the lowest form of one isolated vacancy, at which the hops that were found join into one network in three directions. The energy to make the vacancy, its binding to other defects, and zero-point motion are left out.", "The supercell has 88 atoms and repeats every 10.7 Å, with the crystal's lattice held. The vacancy is made by removing Tl⁺, against a uniform background charge, so no polaron goes with it.", "The potential's own figures and the size corrections come from structures that the learned potential PET-MAD relaxed and DFT didn't. The potential was trained on r²SCAN, and has no notion of charge.", "Each energy has its own size correction, for the strain between the defect and its periodic copies, which the potential finds in a cell of 264 atoms.", "The limiting hop is that of DFT's path, and needn't be the one that sets the potential's own barrier.", "An element's sites are numbered in the order in which the structure lists them.", "The search follows a limited number of forms and hops, and can miss a lower path.", "Fixed settings of the search for hops, unless a run says otherwise: BFGS relaxes the defect's forms to 0.015 eV/Å or for 150 steps, whichever comes first. Each hop is first relaxed halfway along, in up to 5 of the roomiest ways past the atoms in between. Only hops that may bear on a barrier, and a few more, get a band, by one of those ways. Another way gets one only if its middle lies below that band's top, so a lower way can be missed. A band starts with 5 to 9 images between its ends, and has springs of 1 eV/Å² and the improved tangent. FIRE moves it to 0.3 eV/Å or for 25 steps, and then, with its top image climbing and looser limits for the others, to 0.04 eV/Å or for 80 steps. A band that passes a resting place is split there. A top image that hasn't settled is then moved on its own, by BFGS. A hop is given up if its ends relax to other places, if over 0.12 eV/Å is left on its top image, or if an atom jumps over 2.2 Å between images. In a larger cell BFGS relaxes each form and saddle to 0.01 eV/Å or for 110 steps, with a saddle kept from moving along its unstable mode, or along its band if none is found. It counts as lost there if its fastest atom's distance to one of its 4 nearest neighbours changes by over 0.3 Å. Any band still running 120 minutes into the search is stopped, and so is any relaxation at 180 minutes.", "Fixed settings of the denser bands in PET-MAD: up to 12 hops that still have no saddle, and may decide the easiest path or the barrier that was asked for, get such bands from two starts, and keep the lower. Those have 7 to 35 images between their ends, whatever number the run has set, and springs of 5 eV/Å². FIRE moves them whole for up to 250 steps, and only then do their top images climb, by BFGS. They are given up 220 minutes into the search, and in this potential the search's other two limits on time are 180 minutes longer than usual.", "Fixed settings of DFT's correction of a hop: it takes up to 10 quasi-Newton steps, which start from the potential's force constants and move no atom over 0.2 Å. They end once the next is predicted to change the energy by under 0.02 eV, or 0.06 after the last that is allowed, and that change is added. A saddle whose first forces reach 0.15 eV/Å (rms) is also tested by a step off it, if any step is left.", "The values leave out spin–orbit coupling.", "The remaining notes are on the crystal's structure and ground state.", "The gap in r²SCAN is typically 20 to 30% too narrow, by our tests."], "values": {"barrier_in_all_three_directions_eV": 0.82, "hops_calculated_in_DFT": [{"between": "Tl1 and Tl1", "length_Å": 4.24, "direction": "along [1 0 −2]", "saddle_above_the_lowest_form_eV": 0.52}, {"between": "Tl1 and Tl2", "length_Å": 4.41, "saddle_above_the_lowest_form_eV": 0.61}, {"between": "Tl2 and Tl2", "length_Å": 5.23, "saddle_above_the_lowest_form_eV": 0.73}, {"between": "Tl1 and Tl2", "length_Å": 4.25, "saddle_above_the_lowest_form_eV": 0.82}, {"between": "Tl2 and Tl2", "length_Å": 4.69, "saddle_above_the_lowest_form_eV": 0.89}], "energy_above_the_lowest_form_eV": {"Tl1": 0.0, "Tl2": 0.02}, "neighbours_of_the_moving_ion": {"at_the_limiting_saddle": "3 O at 2.50 to 2.62 Å, 3 more O at 3.07 to 3.27 Å and 3 Cr at 3.40 to 3.76 Å", "nearest_other_atom_there": "O at 3.44 Å", "nearest_O_there_had_they_not_moved": "1.88 to 2.03 Å", "nearest_O_when_it_is_on_its_lattice_site": "7 at 2.71 to 2.96 Å"}, "size_correction_in_the_barrier_eV": -0.09, "by_the_learned_potential_alone": {"barrier_in_all_three_directions_eV": 0.7, "energies_along_the_limiting_hop_without_size_correction_eV": [0.0, 0.1, 0.33, 0.65, 0.84, 0.68, 0.35, 0.12, 0.02], "limiting_hop_bows_by_Å": 0.2}}, "structure": {"cell": {"a": 7.302, "b": 7.454, "c": 7.689, "alpha": 109.15, "beta": 91.57, "gamma": 109.14}, "sites": [["Tl", "2i", 0.1204, 0.0077, 0.2539], ["Tl", "2i", 0.3098, 0.5848, 0.7331], ["Cr", "2i", 0.1973, 0.5149, 0.247], ["Cr", "2i", 0.4205, 0.1243, 0.7785], ["O", "2i", 0.025, 0.3291, 0.0949], ["O", "2i", 0.1006, 0.6575, 0.3887], ["O", "2i", 0.2652, 0.1551, 0.6473], ["O", "2i", 0.3117, 0.425, 0.3618], ["O", "2i", 0.3249, 0.0871, 0.9549], ["O", "2i", 0.365, 0.6533, 0.1344], ["O", "2i", 0.4816, 0.9338, 0.6656]], "relaxed_in": "r²SCAN", "starting_structure": "a measured one from the Crystallography Open Database"}, "ground_state": {"method": "r²SCAN", "program": "dft", "energy_above_hull_meV_per_atom": 0, "magnetic_order": "none"}, "notes_on_the_results": {"notes": ["As the potential relaxes it, without DFT, the vacancy is lowest at Tl1. It is 0.02 eV higher at Tl2.", "For the other form, DFT's energy is that of a structure which the potential relaxed and DFT didn't, since DFT's forces on it were already small. The path also needs 1 other kind of hop, with a lower saddle, which this calculation left to the potential.", "On the potential's vacancy and saddle, r²SCAN found forces of 0.09 eV/Å (rms). Relaxing them in r²SCAN moved atoms by up to 0.09 Å. That took 1 step for the vacancy and 1 step for the saddle.", "Of 14 candidate hops, the potential has a finished band for 9. With no correction for the cell's size, it has the limiting hop's top at 0.84 eV. The lowest hops that this calculation left to the potential are one from Tl1 to Tl1, of 4.19 Å along [102], with its top at 0.45 eV; one from Tl1 to Tl2, of 4.54 Å, at 0.90 eV; one from Tl1 to Tl2, of 5.02 Å along [1 −1 0], at 1.04 eV. Those with no finished band include one from Tl1 to Tl2, of 5.97 Å, whose roughly relaxed middle lies at 1.30 eV.", "The easiest path, which crosses the crystal along c, takes 0.52 eV, by a calculation that rests partly on structures which only the potential relaxed.", "In the supercell the potential has 0.54 eV for the saddle that limits its own easiest path, and on the same structures, with no atom moved, a second potential, PET-OMat, has 0.55 eV."]}, "run_times": {"this_property": ["The learned potential PET-MAD, relaxations and nudged elastic bands for a vacancy's hops, then single points of the smaller cell in PET-OMat (87 atoms, at least 9 paths, minima and saddles relaxed again with 263 atoms): 16 min on 16 vCPUs (AMD EPYC).", "The learned potential PET-MAD, finite-difference Hessian to precondition DFT's steps, 7 runs (87 atoms): 70 to 86 s each on 4 vCPUs (AMD EPYC), summing to 9.5 min.", "r²SCAN single point, 16 runs (87 atoms, 1 k-point, charged cell): 27 to 61 s each on 4 vCPUs, summing to 10 min.", "Together these used 5.7 vCPU-hours."]}}